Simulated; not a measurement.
{"formula": "Mn6Zn2CN", "space_group": "P4/mmm", "property": "magnetic moments under pressure", "method": {"name": "r²SCAN, from cells of slightly less and more volume with the shape and atoms relaxed, at 0 K", "program": "dft", "known_error": "In our tests of r²SCAN on three strongly magnetic metals, the net moment's fall with pressure was within 12% of the measured one in two of them, but three times too small in YFe₂, and in 29 crystals whose d ln m/d ln V was 1 or more, another meta-GGA found no magnetic order in half, and typically differed by a factor of two in the rest."}, "notes": ["r²SCAN can give V, Cr or Mn moments that are too large, or that the real metal lacks, and may then make it far too soft. In one test, on ten metals in which a third or more of the atoms were of those elements and had at least 1 μB, three bulk moduli were 24 to 43% below the measured ones, and the rest within 18%.", "The remaining notes are on the crystal's structure and ground state.", "r²SCAN can give a metal moments that are too large, or that the real one lacks, and can choose the wrong order.", "r²SCAN's large moments on Mn made several metals' volumes over 5% too large in our tests."], "caution": "The crystal's structure or ground state is in some doubt; see the notes after the results.", "values": {"log_moment_slope_with_log_volume": 0.73, "hydrostatic_bulk_modulus_GPa": 117}, "structure": {"cell": {"a": 3.991, "c": 7.864}, "sites": [["Mn", "2e", 0, 0.5, 0.5], ["Mn", "2f", 0, 0.5, 0], ["Mn", "2g", 0, 0, 0.2505], ["Zn", "2h", 0.5, 0.5, 0.2379], ["C", "1a", 0, 0, 0], ["N", "1b", 0, 0, 0.5]], "relaxed_in": "r²SCAN", "starting_structure": "a calculated one from the Materials Project"}, "ground_state": {"method": "r²SCAN", "program": "dft", "energy_above_hull_meV_per_atom": 0, "magnetic_order": "ferrimagnetic", "kind_of_order_is_decided_in_this_method": false}, "notes_on_the_results": {"notes": ["With 2% less and more volume (steps of 0.02 in ln V), and the shape and atoms relaxed, in the same magnetic order, the pressure changes by +2.40 and −2.26 GPa, which is a bulk modulus of 117 GPa. Each 1% of volume changes a by 0.35% and c by 0.29%.", "The integral of the spin density's size, which is 2.26 μB per atom, changes by −1.51% when squeezed and by +1.40% when stretched, so d ln m/d ln V is 0.73. The net moment changes by −0.073 and +0.078 μB per formula unit.", "The remaining notes are on the crystal's structure and ground state.", "The magnetic order is undecided, since the lowest states are too close to rank with confidence."]}, "run_times": {"this_property": ["r²SCAN relaxation in a fixed cell, 5 runs (10 atoms, 810 k-points, spin-polarised): from 10 s (2 steps) to 32 s (3 steps) on 16 vCPUs, summing to 1.7 min."]}}